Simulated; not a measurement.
{"formula": "CsGdS2", "space_group": "P6_3/mmc", "property": "electric field gradients and quadrupole couplings", "method": {"name": "r²SCAN+rVV10", "program": "dft", "known_error": "In our tests on 74 crystals, none a known magnet or with a U, 83 quadrupole couplings lay typically 10% from the measured ones, but small ones can be far off, and in four salts with nearly degenerate d orbitals Fe's Mössbauer splittings were mostly 1.6 to 3 times too large."}, "notes": ["The gradients are for atoms at rest. Vzz is the tensor's principal value of largest size. A coupling is the size of eQVzz/h, for the isotope's tabulated quadrupole moment Q (Stone, IAEA, INDC(NDS)-0833, 2021).", "Spin–orbit coupling is left out, which can move the gradients at and beside Gd. In our tests it moved some heavy elements' by next to nothing, and Bi's in Bi₂Se₃ by over half.", "The gradient at Gd is less sure than the known error says: in our tests on three metals, Gd's was 0.4 to 1.6 times the measured one.", "The gradients are those of the magnetic state, whose order, uneven filling of the orbitals or slight distortion can give a site a gradient or an asymmetry that the structure's symmetry forbids. Where it makes a site's atoms differ, the largest is given. An NQR line leaves out the hyperfine field of that order, which would split it.", "The remaining notes are on the crystal's structure and ground state.", "The gap in r²SCAN+rVV10 is typically 20 to 30% too narrow, by our tests.", "r²SCAN+rVV10 can choose the wrong magnetic order, or give one to a crystal that really has none."], "structure": {"cell": {"a": 4.104, "c": 16.028}, "sites": [["Cs", "2c", "1/3", "2/3", 0.25], ["Gd", "2a", 0, 0, 0], ["S", "4f", "1/3", "2/3", 0.5924]], "relaxed_in": "r²SCAN+rVV10", "starting_structure": "a measured one from the Crystallography Open Database"}, "values": {"sites": {"Cs": {"Vzz_1e21_V_per_m2": -17.5, "asymmetry": 0.0, "isotope": "133Cs", "quadrupole_coupling_size_MHz": 1.45, "highest_NQR_line_MHz": 0.311}, "Gd": {"Vzz_1e21_V_per_m2": 5.45, "asymmetry": 0.01, "isotope": "155Gd", "quadrupole_coupling_size_MHz": 167, "highest_NQR_line_MHz": 83.7}, "S": {"Vzz_1e21_V_per_m2": -0.069, "asymmetry": 0.16, "Vzz_axis": "along c", "isotope": "33S", "quadrupole_coupling_size_MHz": 0.115, "highest_NQR_line_MHz": 0.058}}}, "ground_state": {"method": "r²SCAN+rVV10", "program": "dft", "energy_above_hull_meV_per_atom": 0, "magnetic_order": "antiferromagnetic"}, "notes_on_the_results": {"notes": ["By Löwdin's projections, S's p orbital along the axis of Vzz holds 1.58 electrons, and the two across it 1.60 each on average. These counts move charge from anions to cations, so they compare only between sites with like neighbours, and to about 0.03 electron. In our tests an imbalance of under 0.2 electron followed the gradient poorly."]}, "run_times": {"this_property": ["r²SCAN+rVV10 single point with electric field gradients (16 atoms, 150 k-points, spin-polarised): 33 s on 16 vCPUs (AMD EPYC).", "r²SCAN+rVV10 single point (16 atoms, 150 k-points, spin-polarised): 45 s on 16 vCPUs (AMD EPYC).", "Together these used 21 vCPU-minutes."]}}